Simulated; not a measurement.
{"formula": "PTeO5", "space_group": "Pnma", "property": "orbital make-up of the electronic states", "method": {"name": "r²SCAN, with Löwdin's projections of the states", "program": "our DFT code", "known_error": "In our tests on 61 crystals, our DFT code and VASP agreed within 0.05 eV on a centre and 1 point on a share nine times in ten, but another choice of orbitals often changes a share by 10 to 60% of itself, and typically moves a centre by 0.1 eV, or by 0.3 for an early metal's d and 0.7 for a metal's p."}, "notes": ["Our DFT code projects the states on free atoms' orbitals, made orthogonal by Löwdin's method, and our own script averages over energy, so counts and shares are approximate.", "A shell's centre is the mean energy of the middle 80% of its filled states, over all its element's atoms, and its marks are the means around their 10% and 90% points. Its count includes its share of the bonds, so a formally empty shell has one too.", "Energies are from the Fermi level, and states are counted down to −12 eV, or −17 for Te 5s. A shell may have gaps between its marks, so its centre is a mean and needn't be a level. Weight in a distant band can pull a mark far out, and the centre too.", "Densities of states are of both spins, and are converged to about 5%, except beside narrow peaks and in dips. Those at the Fermi level are averaged over about 0.1 eV, so beside a steep edge they take in its tail.", "The rest of the states lies in shells that aren't named, such as most elements' outer s, or in no orbital, as between the atoms.", "These states are calculated without spin–orbit coupling, which would split Te 5p."], "caution": "Some of these results are doubtful; see the notes after them.", "structure": {"cell": {"a": 7.498, "b": 6.55, "c": 7.416}, "sites": [["P", "4c", 0.1276, 0.25, 0.1327], ["Te", "4c", 0.371, 0.25, 0.749], ["O", "4c", 0.1204, 0.25, 0.6756], ["O", "4c", 0.2964, 0.25, 0.0136], ["O", "4c", 0.4543, 0.25, 0.479], ["O", "8d", 0.1305, 0.0645, 0.259]], "relaxed_in": "r²SCAN", "starting_structure": "a calculated one from the Materials Project"}, "values": {"filled_shells": {"P 3p": {"electrons_per_atom": 1.0, "centre_eV": -7.04, "lower_mark_eV": -9.2, "upper_mark_eV": -4.2}, "Te 5s": {"electrons_per_atom": 1.2, "centre_eV": -9.62, "lower_mark_eV": -14.0, "upper_mark_eV": -0.5}, "Te 5p": {"electrons_per_atom": 1.4, "centre_eV": -8.1, "lower_mark_eV": -10.4, "upper_mark_eV": -4.3}, "O 2p": {"electrons_per_atom": 4.9, "centre_eV": -4.51, "lower_mark_eV": -8.5, "upper_mark_eV": -2.5}}, "states_at_the_fermi_level_per_eV_per_atom": 0.09, "mean_states_per_eV_per_atom_in_ranges_from_the_fermi_level": {"−1.5 to 0 eV": 0.091, "−0.3 to 0 eV": 0.093, "0 to 0.3 eV": 0.077, "0 to 1.5 eV": 0.073}, "shares_at_the_fermi_level_percent": {"O 2p": 49, "Te 5s": 32, "Te 5p": 6, "P 3p": 2, "the rest": 12}, "states_at_the_fermi_level_per_eV_per_atom_of_its_element": {"P 3p": 0.013, "Te 5s": 0.2, "Te 5p": 0.035, "O 2p": 0.061}}, "ground_state": {"method": "r²SCAN", "program": "our DFT code", "energy_above_hull_meV_per_atom": 67, "magnetic_order": "none"}, "notes_on_the_results": {"notes": ["What a shell has below the lowest energy that is counted, as in the 2s bands of N, O and F, is left out, so its count can be short. That limit may run through a band here, so the marks and centres of Te 5p may depend on it.", "Within 1.5 eV of the Fermi level the density of states, per eV and atom and averaged over about 0.1 eV, is highest (0.14) at −0.45 eV. It stays above half of that from −1.13 to +0.23 eV. Within 1.5 eV of the Fermi level it is lowest (0.028) at the lower end of that range.", "The remaining notes are on the crystal's structure and ground state.", "The ground state's Fermi level lies about 2.2 eV below a gap of about 1.6 eV, with 4 holes between them for every 28 atoms.", "By the formula's charges, its Te has a partly filled s shell, so in the real crystal those ions may split into two valences and open a gap. In our tests BaBiO₃, SrBiO₃ and BiO₂ were metals with one Bi site, but had gaps in lower forms with two."]}, "run_times": {"this_property": ["Our DFT code, r²SCAN single point with density of states (28 atoms, 150 k-points, 810-point k-mesh for the density of states): 49 s on 16 vCPUs (AMD EPYC)."]}}